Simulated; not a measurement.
{"formula": "Ba9In3N2", "space_group": "P-3m1", "property": "electric field gradients and quadrupole couplings", "method": {"name": "r²SCAN", "program": "dft", "known_error": "In our tests on 74 crystals, none a known magnet or with a U, 83 quadrupole couplings lay typically 10% from the measured ones, but small ones can be far off, and in four salts with nearly degenerate d orbitals Fe's Mössbauer splittings were mostly 1.6 to 3 times too large."}, "notes": ["Spin–orbit coupling is left out, which can move the gradients at and beside In. In our tests it moved some heavy elements' by next to nothing, and Bi's in Bi₂Se₃ by over half.", "The gradients are those of the magnetic state, whose order, uneven filling of the orbitals or slight distortion can give a site a gradient or an asymmetry that the structure's symmetry forbids.", "The remaining notes are on the crystal's structure and ground state.", "r²SCAN can give a metal moments that are too large, or that the real one lacks, and can choose the wrong order."], "caution": "Some of these results are doubtful; see the notes after them.", "values": {"sites": null}, "structure": {"cell": {"a": 7.958, "c": 9.832}, "sites": [["Ba", "3e", 0.5, 0, 0], ["Ba", "6i", 0.1751, 0.8249, 0.3193], ["In", "1a", 0, 0, 0], ["In", "2d", "1/3", "2/3", 0.6659], ["N", "2d", "1/3", "2/3", 0.1798]], "relaxed_in": "r²SCAN", "starting_structure": "a guess, made by putting other elements into another crystal's structure, and relaxing or resizing it with learned potentials"}, "ground_state": {"method": "r²SCAN", "program": "dft", "energy_above_hull_meV_per_atom": 0, "magnetic_order": "ferromagnetic", "kind_of_order_is_decided_in_this_method": false}, "notes_on_the_results": {"notes": ["The gradients are for atoms at rest. Vzz is the tensor's principal value of largest size, in 10²¹ V/m², and η its asymmetry. C_Q is the size of eQVzz/h, for ¹¹⁵In, which has spin 9/2 and Q = +772 mb (Stone, IAEA, INDC(NDS)-0833, 2021). A site's number counts its element's sites in the structure's order. None is given as a value, since a gradient at In didn't settle.", "The gradient at In1 didn't settle, since its Vzz of about +1.02 changes by 0.38 on a coarser mesh of k-points.", "The gradient at In2 didn't settle, since its Vzz of about −0.94 changes by 0.29 on a coarser mesh of k-points.", "Vzz at other sites: Ba1 −18.3, Ba2 −6.53, N +0.29.", "At another element's site that isn't called unsure, a coarser mesh of k-points may change the gradient by up to a quarter, or by 0.04 × 10²¹ V/m² where it is small.", "The remaining notes are on the crystal's structure and ground state.", "The magnetic order is undecided, since the lowest states are too close to rank with confidence."]}, "run_times": {"this_property": ["r²SCAN single point with electric field gradients, 2 runs (14 atoms, spin-polarised): 65 s (240 k-points) and 2.6 min (448 k-points) on 16 vCPUs (AMD EPYC)."]}}